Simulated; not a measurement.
{"formula": "Ti3MoC3", "space_group": "Cmcm", "property": "electric field gradients and quadrupole couplings", "method": {"name": "r²SCAN", "program": "dft", "known_error": "In our tests on 74 crystals, 83 quadrupole couplings of various elements lay typically 10% from the measured ones, and within 25% four times in five, though small ones can be far off."}, "notes": ["The gradients are for atoms at rest. Vzz is the tensor's principal value of largest size. A coupling is the size of eQVzz/h, for the isotope's tabulated quadrupole moment Q (Stone, IAEA, INDC(NDS)-0833, 2021). A site's number counts its element's sites in the structure's order."], "caution": "Some of these results are doubtful; see the notes after them.", "structure": {"cell": {"a": 8.65, "b": 8.43, "c": 4.321}, "sites": [["Ti", "4c", 0, 0.1199, 0.25], ["Ti", "8g", 0.2382, 0.8721, 0.25], ["Mo", "4c", 0, 0.6051, 0.25], ["C", "4c", 0, 0.8675, 0.25], ["C", "8g", 0.2501, 0.625, 0.25]], "relaxed_in": "r²SCAN", "starting_structure": "a calculated one from the Alexandria database"}, "values": {"sites": {"Ti1": {"Vzz_1e21_V_per_m2": 4.85, "asymmetry": 0.0, "Vzz_axis": "along b (towards a neighbouring C)", "isotope": "49Ti", "quadrupole_coupling_size_MHz": 29.0, "highest_NQR_line_MHz": 6.21}, "Ti2": {"Vzz_1e21_V_per_m2": -2.79, "asymmetry": 0.96, "Vzz_axis": "towards a neighbouring C", "isotope": "49Ti", "quadrupole_coupling_size_MHz": 16.7, "highest_NQR_line_MHz": 3.22}, "Mo": {"Vzz_1e21_V_per_m2": 9.18, "asymmetry": 0.97, "isotope": "95Mo", "quadrupole_coupling_size_MHz": 4.88, "highest_NQR_line_MHz": 1.3}, "C1": {"Vzz_1e21_V_per_m2": -0.86, "asymmetry": 0.17}, "C2": {"Vzz_1e21_V_per_m2": -0.46, "asymmetry": 0.16}}}, "ground_state": {"method": "r²SCAN", "program": "dft", "energy_above_hull_meV_per_atom": 81, "magnetic_order": "none"}, "notes_on_the_results": {"notes": ["At Mo, C1 and C2, a coarser mesh of k-points may change the gradient by up to a quarter, or by 0.04 × 10²¹ V/m² where it is small.", "Where the asymmetry is near 1, Vzz's sign and axis say little."]}, "run_times": {"this_property": ["r²SCAN single point with electric field gradients, 2 runs (14 atoms): 9 s (512 k-points) and 12 s (1,152 k-points) on 16 vCPUs (AMD EPYC)."]}}